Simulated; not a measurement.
{"formula": "MnPd3As2", "space_group": "P-1", "property": "relaxed structure and formation energy", "method": {"name": "r²SCAN", "program": "dft", "known_error": "On magnetic metals in our tests, it missed measured formation enthalpies by 0.08 eV per atom and volumes by 2% on average. Its competing phases and elements may have used any of our builds. Put on one zero, their energies agreed within 0.13 meV per atom in nine of ten, but about one magnetic run in fifty ended in another state."}, "notes": ["A learned potential took the relaxation's first steps, and DFT finished it. No distortion of lower symmetry was looked for, except any that an order of spins or orbitals brings, so the crystal may be unstable against one.", "The hull is built from a list of measured and predicted phases of these elements, in the same method. Most of those were relaxed by a learned potential and then loosely by DFT, which in a few left the potential's cell as it was.", "In our tests the cohesive energies of 22 transition metals missed by 0.4 eV per atom on average, and a compound carries its elements' errors in proportion.", "The states at the Fermi level are averaged over about 0.1 eV.", "A label such as Pd1 counts that element's sites, in the structure's order.", "Our list of phases has no other structure of this formula, so none was compared.", "r²SCAN can give a metal moments that are too large, or that the real one lacks, and can choose the wrong order."], "values": {"formation_energy_eV_per_atom": -0.337, "energy_above_hull_meV_per_atom": 90, "cohesive_energy_eV_per_atom": 3.88, "band_gap_eV": 0.0, "states_at_fermi_level_per_eV_per_atom": 0.53, "unenhanced_sommerfeld_coefficient_mJ_per_K2_per_mol_of_atoms": 1.24, "density_g_per_cm3": 9.25, "volume_Å3_per_atom": 15.67, "magnetic_order": "antiferromagnetic", "kind_of_order_is_decided_in_this_method": true, "net_moment_μB_per_formula_unit": 0.0, "dimensions_of_bonding": 3, "is_polar": false, "nearest_neighbours_Å": {"Pd–As": 2.5, "Mn–As": 2.52}, "neighbours": {"Mn": "4 As at 2.52 to 2.71 Å, 2 Mn at 2.74 and 2.78 Å and 6 Pd at 2.75 to 3.00 Å [MnAs₄ tetrahedron, angles 93 to 119°]", "Pd1": "5 As at 2.53 to 2.82 Å, 2 Mn at 2.79 and 2.81 Å and 4 Pd at 2.89 to 3.01 Å", "Pd2": "5 As at 2.50 to 2.85 Å, 2 Mn at 2.81 and 3.00 Å and 4 Pd at 2.85 to 2.96 Å", "Pd3": "4 As at 2.50 to 2.82 Å, 2 Mn at 2.75 and 2.77 Å and 6 Pd at 2.77 to 2.91 Å [PdAs₄ tetrahedron, uneven bonds, angles 96 to 118°]", "As1": "7 Pd at 2.50 to 2.85 Å and 2 Mn at 2.52 and 2.62 Å", "As2": "7 Pd at 2.50 to 2.82 Å and 2 Mn at 2.54 and 2.71 Å"}, "lowest_mixture_of_other_formulas": [{"formula": "PdAs2", "space_group": "Pa-3", "share_of_atoms": 0.429, "formation_energy_eV_per_atom": -0.345, "structure_is_from": "the Materials Project"}, {"formula": "MnPd5As", "space_group": "P4/mmm", "share_of_atoms": 0.333, "formation_energy_eV_per_atom": -0.448, "structure_is_from": "OQMD"}, {"formula": "MnPd", "space_group": "P4/mmm", "share_of_atoms": 0.238, "formation_energy_eV_per_atom": -0.544, "structure_is_from": "the Materials Project"}], "energy_above_that_mixture_meV_per_atom": 90}, "structure": {"cell": {"a": 5.517, "b": 5.522, "c": 6.895, "alpha": 71.11, "beta": 71.21, "gamma": 85.35}, "sites": [["Mn", "2i", 0.0052, 0.2515, 0.4995], ["Pd", "2i", 0.1097, 0.3642, 0.8345], ["Pd", "2i", 0.3819, 0.1392, 0.156], ["Pd", "2i", 0.488, 0.745, 0.5148], ["As", "2i", 0.1294, 0.8894, 0.7801], ["As", "2i", 0.3613, 0.6177, 0.2222]], "relaxed_in": "r²SCAN", "before_relaxation": {"source": "a calculated one from the Alexandria database", "space_group": "Ibam", "cell": {"a": 5.598, "b": 12.409, "c": 5.403}, "sites": [["Mn", "4a", 0, 0, 0.25], ["Pd", "4b", 0.5, 0, 0.25], ["Pd", "8j", 0.2311, 0.1798, 0], ["As", "8j", 0.2207, 0.8768, 0]]}}, "notes_on_the_results": {"notes": ["The crystal's relaxation began in space group Ibam with 12 atoms in the primitive cell, and didn't keep that symmetry.", "Through its 4 As, Mn shares edges with 2 Mn and 6 Pd, and corners with 16 Pd. Through their 5 As, Pd1 and Pd2 each share edges with 2 Mn and 10 Pd, and corners with 6 Mn and 10 Pd (Pd–As–Pd 113 to 166°). Through its 4 As, Pd3 shares edges with 2 Mn and 6 Pd, and corners with 4 Mn and 12 Pd (Pd–As–Pd 113 to 150°).", "The formation energy is relative to antiferromagnetic δ-Mn (lower in r²SCAN than its usual form), fcc Pd (ferromagnetic in r²SCAN, unlike the real metal; the moments lower that metal by about 10 meV per Pd atom) and black As (not its usual form)."]}, "run_times": {"relaxation_and_ground_state": ["The learned potential PET-OMat, first guess at the structure, which DFT may not use (12 atoms): 11 s on 4 vCPUs (AMD EPYC).", "r²SCAN single point (12 atoms, 48 k-points, spin-polarised): 20 s on 4 vCPUs (Intel Xeon).", "r²SCAN single point, 24 runs (spin-polarised): from 6 s (12 atoms, 240 k-points, light settings) to 2.0 min (24 atoms, 120 k-points, light settings) on 16 vCPUs, summing to 16 min.", "r²SCAN relaxation, 8 runs (spin-polarised): from 17 s (12 atoms, 200 k-points, 6 steps) to 5.1 min (24 atoms, 120 k-points, 10 steps) on 16 vCPUs, summing to 12 min.", "r²SCAN single point with band energies (24 atoms, 256 k-points, bands at 322 k-points, spin-polarised): 4.5 min on 16 vCPUs (Intel Xeon).", "Together these used 8.6 vCPU-hours."]}}